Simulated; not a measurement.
{"formula": "BaSiO3", "space_group": "P2_12_12_1", "property": "core-level shift in X-ray photoemission", "of": {"line": "Ba 3d", "reference": "barium, in space group 229"}, "method": {"name": "r²SCAN without spin–orbit coupling, with a core electron taken out of one atom in a supercell of 80 atoms, and the valence electrons relaxed (ΔSCF). Our own script subtracts the reference crystal's result", "program": "VASP 6.6.1, with our DFT code and pydefect 0.10.1 for a charged supercell's images", "known_error": "In our tests on 16 lines of oxides with a gap, 11 shifts were 0.4 to 1.5 eV above the measured ones, by 1.1 on average, and the others, which were Ti's and those of the narrow-gap Bi₂O₂Se, were up to 0.8 below them."}, "notes": ["The hole leaves the supercell charged. The screening part includes a correction of +0.66 eV for its periodic images, with the electrons' permittivity of 2.8 that our DFT code gives in r²SCAN.", "Counted from the valence band's top, as the known error's measurements of such crystals are too, a shift tells as much of that top as of the atom's charge. Counted from the Fermi level, as most spectra are, the line would lie higher by up to that top's real distance from the conduction band. The top is r²SCAN's, whose error differs between kinds of state, so a small shift between two crystals with unlike tops may be the functional's.", "A positive shift is a higher binding energy than the reference's. The initial-state part is from the level's depth in the ground state, and the screening part is positive where the hole is screened less well than in the reference. Satellites, vibrations and surfaces are left out.", "The level's depth is from the crystal's own cell, and the screening part from two runs of the supercell with the same settings, with the hole and without. There the hole's atom is a species of its own, and the others may have softer PAW files.", "The reference was calculated at its measured structure.", "The remaining notes are on the crystal's structure and ground state.", "A real form can lie above another if it is made at high pressure or temperature. DFT can also misrank two forms, as r²SCAN puts rutile above anatase, and hcp Co above bcc.", "The gap in r²SCAN is typically 20 to 30% too narrow, by our tests."], "structure": {"cell": {"a": 4.589, "b": 5.618, "c": 12.475}, "sites": [["Ba", "4a", 0.229, 0.1867, 0.1426], ["Si", "4a", 0.1759, 0.8004, 0.9266], ["O", "4a", 0.1771, 0.2794, 0.5434], ["O", "4a", 0.2408, 0.0762, 0.904], ["O", "4a", 0.2436, 0.6141, 0.8329]], "relaxed_in": "r²SCAN", "starting_structure": "a calculated one from the Materials Project"}, "values": {"binding_energy_from_the_valence_band_top_eV": 778.15, "binding_energy_shift_eV": -2.35, "initial_state_part_eV": -4.73, "screening_part_eV": 2.38, "counted_from": "the valence band's top", "reference_counted_from": "the Fermi level"}, "ground_state": {"method": "r²SCAN", "program": "our DFT code", "energy_above_hull_meV_per_atom": 15, "magnetic_order": "none"}, "notes_on_the_results": {"notes": ["The remaining notes are on the crystal's structure and ground state.", "The crystal lies 15 meV per atom above another structure of this formula, one from the Materials Project in space group C2/c."]}, "run_times": {"this_property": ["Our DFT code, r²SCAN DFPT permittivity and Born charges with their ground state (20 atoms, 32 k-points, further k-points of its own for the field's response): 21 s on 16 vCPUs (Intel Xeon).", "pydefect, image-charge correction: 2 s on 4 vCPUs (AMD EPYC).", "Its runs, timed or not, include those on its reference."]}}